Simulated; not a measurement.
{"formula": "GaAl4", "space_group": "R-3m", "property": "plasma frequency and Fermi velocity", "method": {"name": "r²SCAN", "program": "The DFT code and BoltzTraP2 26.3.1", "known_error": "In our tests on 28 metals, its plasma frequencies missed the measured ones by 13% in the median and were mostly too high, most of all in the magnets Fe and FeSn, at 1.7 and 2.6 times the measured."}, "notes": ["BoltzTraP2 interpolated the bands from 1938 irreducible k-points. The sums over the Fermi surface are at 300 K, without spin–orbit coupling. The plasma frequency is Drude's, unscreened. All electrons are taken to have one mean free path λ, which isn't calculated. Correlations that make electrons heavier are left out."], "structure": {"cell": {"a": 2.846, "c": 34.535}, "sites": [["Ga", "3a", 0, 0, 0], ["Al", "6c", 0, 0, 0.2], ["Al", "6c", 0, 0, 0.4003]], "relaxed_in": "r²SCAN", "starting_structure": "a calculated one from the Alexandria database"}, "values": {"plasma_frequency_eV": 11.26, "rms_fermi_velocity_1e5_m_per_s": 14.5, "resistivity_times_mean_free_path_1e-16_ohm_m2": 5.94, "lowest_plasma_frequency_eV": 11.21, "highest_plasma_frequency_eV": 11.37, "resistivity_times_mean_free_path_along_best_axis_1e-16_ohm_m2": 5.9, "resistivity_times_mean_free_path_along_worst_axis_1e-16_ohm_m2": 6.03}, "ground_state": {"method": "r²SCAN", "program": "dft", "energy_above_hull_meV_per_atom": 36, "magnetic_order": "none"}, "notes_on_the_results": {"notes": ["The plasma frequency is 11.21 eV in the ab plane and 11.37 along c, with a root mean square of 11.26. On their own k-mesh, these sums have 0.37 states per eV and atom at the Fermi level.", "The resistivity times λ is 5.90 × 10⁻¹⁶ Ω m² in the ab plane and 6.03 along c, with a harmonic mean of 5.94."]}, "run_times": {"this_property": ["r²SCAN single point with band energies, 5 runs (5 atoms, 675 k-points): from 7 s (bands at 111 k-points) to 12 s (bands at 320 k-points) on 4 vCPUs (AMD EPYC), summing to 50 s.", "r²SCAN single point with band energies, 2 runs (5 atoms, 675 k-points): 6 s (bands at 765 k-points) and 10 s (bands at 1,938 k-points) on 16 vCPUs (AMD EPYC).", "BoltzTraP2, band interpolation and Boltzmann transport, 4 runs (5 atoms, 6 bands): from 9 s (266 irreducible k-points) to 26 s (1,938 irreducible k-points) on 4 vCPUs (AMD EPYC), summing to 59 s.", "Together these used 12 vCPU-minutes."]}}